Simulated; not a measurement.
{"formula": "Rh2NbSn", "space_group": "I4/mmm", "property": "Bader charges", "method": {"name": "r²SCAN, with Bader's analysis of the density", "program": "our DFT code", "known_error": "In our tests on over 100 crystals, our DFT code's and VASP's mean charges of an element differed by 0.01 e in the median, and by about 0.3 e at most, in perchlorates, where our DFT code's match a calculation with all the electrons."}, "notes": ["A Bader charge is not an oxidation state: in a salt it's usually smaller, and in an alloy it also counts how the atoms share the space.", "Our own script averages the atoms' charges, and gives any maximum of the density on a bond between two like atoms of a non-metal or metalloid to those atoms.", "Electrons between the atoms, as in an electride, count as an atom's unless the density has a maximum there.", "The values leave out spin–orbit coupling."], "caution": "The crystal's structure or ground state is in some doubt; see the notes after the results.", "values": {"mean_charges_e": {"Rh": -0.78, "Nb": 1.26, "Sn": 0.29}, "mean_basin_volumes_Å3": {"Rh": 17.3, "Nb": 13.4, "Sn": 16.5}}, "structure": {"cell": {"a": 4.111, "c": 7.633}, "sites": [["Rh", "4d", 0, 0.5, 0.25], ["Nb", "2a", 0, 0, 0], ["Sn", "2b", 0, 0, 0.5]], "relaxed_in": "r²SCAN", "starting_structure": "a calculated one, made by putting other elements into a structure from the Materials Project or the Crystallography Open Database and relaxing it with the learned potential PET-OMat"}, "ground_state": {"method": "r²SCAN", "program": "our DFT code", "energy_above_hull_meV_per_atom": 65, "magnetic_order": "ferromagnetic", "kind_of_order_is_decided_in_this_method": false}, "notes_on_the_results": {"notes": ["The remaining notes are on the crystal's structure and ground state.", "The magnetic order is undecided, since the lowest states are too close to rank with confidence. DFT often gives a metal weak moments that the real one lacks, so this one's may not be real."]}, "run_times": {"this_property": ["Our DFT code, r²SCAN single point with Bader charges (4 atoms, 3,456 k-points, spin-polarised): 59 s on 4 vCPUs (AMD EPYC)."]}}